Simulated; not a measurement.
{"formula": "Cu3PSe4", "space_group": "I-42m", "property": "point defect", "of": {"defect": "Se vacancy"}, "method": {"name": "r²SCAN supercell at one k-point, searched from several starting structures in PBEsol, corrected for its size, and set against HSE06's band edges", "program": "VASP 6.6.1, with our DFT code for the band edges and the permittivity, and pydefect 0.10.1 for the correction", "known_error": "Seven anion vacancies' levels were 0.6 eV from measured ones on average; formation energies were 0.5 eV off for Schottky and Frenkel pairs, nearly all in halides, and a like calculation of neutral oxygen vacancies was 0.8 eV off."}, "notes": ["The remaining notes are on the crystal's structure and ground state.", "r²SCAN puts Cu's and Ag's filled d levels too high, so such a compound's gap is typically 0.6 to 1.1 eV too narrow, and can close."], "caution": "Some of these results are doubtful; see the notes after them.", "values": {"host_band_gap_eV": 0.95, "stable_charges": [0], "further_charges_may_be_stable": true, "transition_levels": [], "formation_energy_with_fermi_level_at_valence_band_top_eV": {"0": 1.21}, "formation_energy_with_fermi_level_in_mid_gap_eV": 1.21, "growth_for_these_energies": {"favours_the_defect": "most", "chemical_potentials_from_elements_at_0_K_eV": {"Se": -0.25}, "in_equilibrium_with": ["solid CuSe from our own calculations", "solid Cu₄P₃Se₄ from OQMD"]}, "opposite_growth": {"chemical_potentials_from_elements_at_0_K_eV": {"Se": -0.02}, "in_equilibrium_with": ["solid CuSe from our own calculations", "solid Cu₂PSe₄ from OQMD"], "adds_to_formation_energy_eV": 0.23}}, "structure": {"cell": {"a": 5.497, "c": 10.826}, "sites": [["Cu", "2a", 0, 0, 0], ["Cu", "4d", 0, 0.5, 0.25], ["P", "2b", 0, 0, 0.5], ["Se", "8i", 0.239, 0.239, 0.3767]], "relaxed_in": "r²SCAN", "starting_structure": "a calculated one from the Open Quantum Materials Database"}, "ground_state": {"method": "r²SCAN", "program": "our DFT code", "energy_above_hull_meV_per_atom": 0, "magnetic_order": "none"}, "notes_on_the_results": {"notes": ["Charges from +2 to 0 were calculated, in a supercell of 48 atoms whose images lie 10.2 Å apart. There, at one mean-value k-point, away from Γ, VASP relaxed six defect structures with PBEsol, and then, with r²SCAN, the best at each charge that the defect held. A relaxation stops, often at its first step in the second functional, once it is predicted to gain under 4 meV more in the first or 8 meV in the second, and that gain is counted. One that runs out of steps may have up to 50 meV left. The size correction (after Kumagai and Oba) uses a static permittivity of 14.1 to 14.2 by axis, from our DFT code's perturbation theory with r²SCAN. That functional gives this crystal a direct gap of only 0.28 eV, so the permittivity is a rough one, from a coarse k-mesh that avoids the points of high symmetry.", "Aligned by the mean electrostatic potential, HSE06's valence-band top lies 0.54 eV below r²SCAN's, and its conduction-band bottom 0.13 eV above r²SCAN's, whose gap is 0.27 eV with the supercell's settings. Unless it is said below, a deep level stays put while those edges move, so its depth changes by that edge's shift.", "The defect is neutral at every Fermi level, with no level in the gap.", "At a charge of 0, its nearest P (at first 2.29 Å away) moves about 0.25 Å inwards, and its 3 nearest Cu (at first 2.38 to 2.43 Å away) move about 0.65 Å outwards.", "No run was made at a negative charge, since the search stops where PBEsol shows no level of the defect's own for more electrons, so such a state isn't ruled out.", "Another form of this crystal is 4 meV per atom lower, so this one may be unstable to a distortion that this supercell can't hold."]}, "run_times": {"this_property": ["Our DFT code, r²SCAN single point (8 atoms, 75 k-points): 7 s on 4 vCPUs (AMD EPYC).", "Our DFT code, HSE06 single point with band energies (8 atoms, 5×5×5 k-mesh, bands at 3 k-points): 78 s on 16 vCPUs (AMD EPYC).", "Our DFT code, HSE06 single point (8 atoms, 5×5×5 k-mesh): 36 s on 16 vCPUs (AMD EPYC).", "Our DFT code, r²SCAN single point with band energies (8 atoms, 147 k-points, bands at 4 k-points): 11 s on 4 vCPUs (AMD EPYC).", "Our DFT code, r²SCAN DFPT permittivity and Born charges with their ground state (8 atoms, 75 k-points): 13 min on 4 vCPUs (AMD EPYC).", "Our DFT code, r²SCAN DFPT Γ-point phonons with their ground state (8 atoms, 75 k-points): 15 min on 16 vCPUs (AMD EPYC).", "pydefect, finite-size charge corrections, 3 runs: 2 s each on 4 vCPUs (Intel Xeon), summing to 6 s.", "Its runs, timed or not, include those on the perfect crystal, and any on an element, but not those behind its hull of competing phases."]}}